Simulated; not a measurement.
{"material": "amorphous AlN", "defect": "interstitial C", "method": "These results are calculated by density functional theory, in the hybrid HSE06 unless a key names another functional. The film is modelled by 6 periodic cells, with no surface, which were chosen from 12 for a low energy and a wide gap. First the learned potential PET-MAD-S 1.6 quenched them from the melt at about 100 K/ps, with springs to keep hot anions from pairing. r²SCAN then aged each by keeping whichever of over 100 local disturbances lowered it, and r²SCAN+rVV10 relaxed it to zero stress. Plain r²SCAN then relaxed its atoms once more. Each site is a random hollow of a cell. The film only relaxes about the defect, and isn't melted or annealed with it, so an impurity that was there during growth may be bonded otherwise. The search can move the defect by a bond or more, and to another place at each charge. Our plane-wave PAW DFT code relaxed each charge at fixed volume and spin, first in r²SCAN (500 eV) from distorted starts and from the neighbouring charges' structures, and then in HSE06 (450 eV) from the best of those, at the k-point (¼, ¼, ¼), with Γ too for the band edges. Spin–orbit coupling and zero-point motion are left out. Charged cells have Kumagai and Oba's correction, and vertical levels that of Gake et al., both in our own code, with the film's dielectric constants from perturbation theory in r²SCAN, at Γ in one to three of its cells.", "known_error": "In our tests, mostly on vacancies, H and main-group guests in oxides and nitrides, a site's thermodynamic level in HSE06 moved by 0.05 eV in VASP at the same structures (root mean square), by 0.2 in a cell four times as large, and by 0.2 with 60% more starts, which moved a mean of six sites by 0.1. Most hardly moved, and a few by 1 eV or more. Those starts moved HSE06's vertical levels by 0.4 eV, and formation energies in both HSE06 and r²SCAN by 0.2, apart from two sites in Si₃N₄. Where we compared them, HSE06's gaps of such cells lay from about 1.5 eV under measured ones (SiO₂ and AlN) to about 1 over (Nb₂O₅), so whether a level near an edge is in a real film's gap isn't settled.", "check_against_measurements": "We found no measured level of an identified defect in an amorphous nitride. In HSE06, eleven vertical levels in amorphous oxides were 0.9 eV from measured absorption, photoemission and detrapping energies (root mean square), which misses our bar of 0.6, though an absorption also has the attraction that these leave out. The error in a change was 1.2 eV, against 2.1 for predicting none. HSE06's thermodynamic levels in two silicate glasses failed against redox potentials in melts: under 80% of pairs were in order, and changes were worse than predicting none. A melt compensates each charge and these cells don't, and the errors follow the defect's charge, by about 1 eV for each unit.", "warnings": [], "definitions": "A level is the Fermi level at which two relaxed charges are equal in energy, whatever barrier lies between them. A vertical level keeps the atoms of its first charge, and has no attraction between electron and hole. Each method's edges are its own highest filled and lowest empty levels of the same cell with nothing added. They can be tail states, and they and the film's own traps can lie on the miscoordinated atoms that a fast quench leaves. U is the level at which a charge gains an electron less that at which it loses one. It is given only at sites where every carrier is on or beside the defect, and the spin on the C changes in both steps with no bond between anions made or broken, so its mean needn't be the difference of the mean levels. A carrier counts as spread if under about half of it lies in a sphere of 15 atoms' volume. So small a cell can't hold a shallow, hydrogen-like state. A state with no unpaired electron is spin-restricted. Each method has its own state of each charge, which is the lowest that it found, except that one with a spread carrier has to be 0.7 eV lower to count, and one with a carrier trapped elsewhere 0.5 eV. Charges that weren't tried can be lower, as the film itself can trap further carriers. A bond is any contact within 0.45 Å of the covalent radii's sum that no third atom bridges at over 80°. Formation energies have the Fermi level at the method's own valence edge, and exchange atoms with graphite. They leave out what the glass itself gained, where undoing the defect shows a gain. If the C held all the change, its formal valence would be the charge. An atom's spin or share is that in its Voronoi cell.", "charges_tried": ["+3", "+2", "+1", "0", "−1", "−2", "−3"], "charges_left_out_as_too_large_for_the_cell": ["+4", "−4"], "site": "6 of 6", "place_angstrom": [7.0, 10.24, 8.51], "the_host_cells_atoms_by_number_of_bonds_in_r2scan": {"Al": {"4": 51, "5": 3}, "N": {"3": 1, "4": 49, "5": 4}}, "structure_before_relaxing_made_from_the_r2scan_host": {"lattice_angstrom": [[10.345, -0.01, -0.03], [-0.01, 10.449, 0.136], [-0.03, 0.136, 10.866]], "positions_angstrom": {"Al1": [2.64, 5.75, 8.43], "Al2": [3.62, 6.28, 2.15], "Al3": [2.04, 7.48, 6.22], "Al4": [5.3, 8.12, 1.53], "Al5": [7.94, 7.96, 10.66], "Al6": [5.84, 3.14, 5.08], "Al7": [6.92, 2.48, 2.46], "Al8": [7.65, 4.36, 9.12], "Al9": [6.53, 1.86, 7.75], "Al10": [9.34, 6.82, 5.36], "Al11": [10.36, 9.59, 3.05], "Al12": [4.44, 0.67, 1.73], "Al13": [5.62, 0.11, 3.79], "Al14": [2.45, 4.37, 10.92], "Al15": [2.85, 9.92, 7.93], "Al16": [1.67, 7.42, 3.79], "Al17": [7.8, 7.5, 7.73], "Al18": [8.33, 1.03, 4.96], "Al19": [0.64, 2.03, 5.98], "Al20": [1.8, 2.66, 8.92], "Al21": [5.23, 5.73, 10.55], "Al22": [6.14, 2.59, 10.86], "Al23": [9.36, 6.73, 2.47], "Al24": [0.4, 8.05, 8.86], "Al25": [0.54, 1.56, 3.34], "Al26": [3.15, 2.39, 3.88], "Al27": [5.68, 9.65, 6.61], "Al28": [4.69, 4.04, 8.49], "Al29": [10.06, 10.11, 10.99], "Al30": [8.53, 9.84, 7.49], "Al31": [0.27, 9.4, 5.95], "Al32": [2.78, 9.32, 10.89], "Al33": [9.11, 4.09, 4.35], "Al34": [3.48, 5.15, 5.01], "Al35": [10.17, 5.59, 10.41], "Al36": [7.68, 0.61, 10.3], "Al37": [5.56, 6.44, 7.21], "Al38": [9.65, 2.34, 0.02], "Al39": [3.6, 1.76, 6.74], "Al40": [4.8, 7.65, 4.52], "Al41": [7.97, 4.5, 6.61], "Al42": [4.19, 0.7, 9.64], "Al43": [6.62, 5.7, 3.8], "Al44": [1.18, 4.6, 2.5], "Al45": [5.08, 8.02, 9.23], "Al46": [2.92, 10.09, 4.82], "Al47": [0.63, 4.9, 7.14], "Al48": [1.4, 7.38, 0.96], "Al49": [4.95, 3.97, 2.18], "Al50": [7.71, 8.61, 4.57], "Al51": [1.81, 1.55, 1.06], "Al52": [8.36, 4.76, 1.29], "Al53": [7.67, 10.29, 2.05], "Al54": [9.46, 1.95, 8.0], "N55": [5.98, 4.13, 9.87], "N56": [0.46, 7.91, 2.46], "N57": [3.27, 7.87, 1.24], "N58": [9.7, 2.33, 4.52], "N59": [6.03, 7.5, 10.78], "N60": [3.22, 0.49, 0.4], "N61": [3.07, 8.22, 4.76], "N62": [5.84, 9.87, 2.08], "N63": [0.7, 6.13, 8.79], "N64": [7.28, 4.28, 4.94], "N65": [0.55, 7.65, 5.19], "N66": [1.05, 10.38, 4.45], "N67": [7.84, 1.72, 0.98], "N68": [8.13, 6.94, 3.87], "N69": [2.37, 2.3, 5.52], "N70": [3.87, 0.68, 3.49], "N71": [0.99, 8.83, 10.5], "N72": [4.44, 6.21, 8.76], "N73": [2.98, 4.07, 9.14], "N74": [9.6, 5.1, 5.93], "N75": [1.31, 5.5, 0.75], "N76": [8.6, 8.37, 6.25], "N77": [0.31, 0.53, 1.61], "N78": [4.03, 4.94, 0.94], "N79": [1.45, 8.81, 7.45], "N80": [6.04, 1.22, 9.56], "N81": [8.82, 8.44, 8.93], "N82": [5.07, 6.1, 5.5], "N83": [7.96, 3.04, 7.82], "N84": [8.89, 6.48, 0.65], "N85": [5.23, 2.29, 1.53], "N86": [1.81, 2.74, 2.59], "N87": [3.94, 10.38, 6.47], "N88": [1.17, 2.86, 10.68], "N89": [6.04, 8.19, 7.69], "N90": [8.58, 10.01, 3.69], "N91": [6.69, 1.64, 4.13], "N92": [2.9, 1.29, 8.42], "N93": [3.86, 9.33, 9.39], "N94": [2.34, 5.64, 6.58], "N95": [5.27, 6.83, 2.89], "N96": [7.3, 5.74, 7.82], "N97": [5.13, 2.9, 6.97], "N98": [8.31, 9.46, 0.56], "N99": [9.69, 4.82, 2.73], "N100": [4.41, 3.75, 4.01], "N101": [9.81, 0.56, 6.61], "N102": [7.1, 0.41, 6.77], "N103": [9.38, 1.06, 9.64], "N104": [6.82, 4.38, 2.23], "N105": [5.96, 9.05, 4.88], "N106": [8.92, 4.17, 10.49], "N107": [0.53, 3.06, 7.61], "N108": [2.39, 5.72, 3.46], "C109": [7.0, 10.24, 8.51]}}, "gap_in_hse06_ev": 3.47, "gap_in_r2scan_ev": 2.75, "levels": [{"charges": "+3/+2", "above_valence_edge_in_hse06_ev": 0.21, "below_conduction_edge_in_hse06_ev": 3.26, "above_valence_edge_in_r2scan_ev": -0.28, "notes_on_hse06": ["Here a carrier lies mainly on the film's atoms beyond the defect's first neighbours at charge +3, in a trap that the film has anyway or that the defect made."]}, {"charges": "+2/+1", "above_valence_edge_in_hse06_ev": 2.24, "below_conduction_edge_in_hse06_ev": 1.23, "above_valence_edge_in_r2scan_ev": 1.61}, {"charges": "+1/0", "above_valence_edge_in_hse06_ev": 1.76, "below_conduction_edge_in_hse06_ev": 1.71, "above_valence_edge_in_r2scan_ev": 1.16}, {"charges": "0/−1", "above_valence_edge_in_hse06_ev": 2.31, "below_conduction_edge_in_hse06_ev": 1.16, "above_valence_edge_in_r2scan_ev": 1.61}, {"charges": "−1/−2", "above_valence_edge_in_hse06_ev": 2.69, "below_conduction_edge_in_hse06_ev": 0.78, "above_valence_edge_in_r2scan_ev": 2.17}, {"charges": "−2/−3", "above_valence_edge_in_hse06_ev": 3.52, "below_conduction_edge_in_hse06_ev": -0.05, "above_valence_edge_in_r2scan_ev": 2.79, "notes_on_hse06": ["Here it lies above the conduction edge, so charge −3 is at best metastable."]}, {"charges": "+2/0", "above_valence_edge_in_hse06_ev": 2.0, "below_conduction_edge_in_hse06_ev": 1.47, "above_valence_edge_in_r2scan_ev": 1.39}], "vertical_levels": [{"from_charge": "+2", "to_charge": "+1", "above_valence_edge_in_hse06_ev": 3.29, "below_conduction_edge_in_hse06_ev": 0.17}, {"from_charge": "+1", "to_charge": "+2", "above_valence_edge_in_hse06_ev": 0.9, "below_conduction_edge_in_hse06_ev": 2.56}, {"from_charge": "0", "to_charge": "+1", "above_valence_edge_in_hse06_ev": 0.36, "below_conduction_edge_in_hse06_ev": 3.11}, {"from_charge": "−1", "to_charge": "0", "above_valence_edge_in_hse06_ev": 1.08, "below_conduction_edge_in_hse06_ev": 2.39}, {"from_charge": "−1", "to_charge": "−2", "above_valence_edge_in_hse06_ev": 4.12, "below_conduction_edge_in_hse06_ev": -0.65, "notes_on_hse06": ["Here it lies within the conduction band."]}, {"from_charge": "−2", "to_charge": "−1", "above_valence_edge_in_hse06_ev": 0.85, "below_conduction_edge_in_hse06_ev": 2.61}, {"from_charge": "−3", "to_charge": "−2", "above_valence_edge_in_hse06_ev": 1.61, "below_conduction_edge_in_hse06_ev": 1.86}], "u_by_charge_in_hse06_ev": {"+1": -0.48, "0": 0.56, "−1": 0.37, "−2": 0.84}, "states_in_hse06": [{"charge": "+3", "unpaired_electrons": 1, "carriers": "some trapped elsewhere in the film", "lowest_of_the_charges_tried_at_fermi_levels": "below 0.21 eV", "formation_energy_in_r2scan_ev": 0.94, "correction_included_in_hse06_ev": 1.52, "bonds_of_the_added_C": "N at 1.36, N at 1.38, Al at 1.94 Å", "atoms_with_most_spin": [{"atom": "N82", "spin": 0.79, "from_the_added_atom_angstrom": 6.0, "bonds": "Al at 1.85, Al at 1.90, Al at 1.94 Å"}], "other_minima": [{"uncorrected_energy_over_this_in_hse06_ev": 0.75, "unpaired_electrons": 1, "carriers": "on or beside the defect"}], "unpaired_electrons_tried_in_either_method": [1], "starts": {"HSE06": 3, "r²SCAN": 30}, "largest_force_ev_per_angstrom": 0.011, "relaxed_positions_of_atoms_that_moved_over_0.15_angstrom": {"Al8": [7.55, 4.57, 9.12], "Al11": [10.38, 9.71, 2.94], "Al17": [7.89, 7.74, 7.63], "Al18": [8.37, 1.13, 4.44], "Al19": [0.43, 2.09, 6.27], "Al25": [0.92, 1.68, 3.9], "Al29": [10.04, 9.92, 11.0], "Al30": [8.93, 10.2, 8.41], "Al31": [0.14, 9.22, 5.93], "Al36": [7.55, 0.64, 10.38], "Al37": [5.63, 6.53, 7.36], "Al38": [9.71, 2.0, 0.39], "Al43": [6.81, 5.71, 3.5], "Al52": [8.42, 4.65, 1.2], "Al54": [9.38, 2.76, 8.76], "N64": [7.22, 4.44, 4.91], "N68": [8.19, 6.98, 3.72], "N69": [2.16, 2.15, 5.45], "N76": [8.7, 8.33, 6.11], "N77": [0.24, 0.53, 1.4], "N82": [4.89, 6.2, 5.7], "N83": [7.87, 3.21, 7.84], "N84": [8.89, 6.35, 0.53], "N90": [8.59, 10.02, 3.54], "N96": [7.37, 5.92, 7.82], "N101": [9.68, 0.48, 6.75], "N102": [7.38, 0.34, 7.19], "N106": [8.99, 4.0, 10.31], "N107": [0.5, 3.17, 7.76], "C109": [8.37, 11.05, 6.44]}}, {"charge": "+2", "unpaired_electrons": 0, "carriers": "on or beside the defect", "lowest_of_the_charges_tried_at_fermi_levels": "above 0.21 eV and below 2.00 eV", "formation_energy_in_r2scan_ev": 0.65, "correction_included_in_hse06_ev": 0.8, "bonds_of_the_added_C": "N at 1.36, N at 1.38, Al at 1.94 Å", "unpaired_electrons_tried_in_either_method": [0, 2], "starts": {"HSE06": 1, "r²SCAN": 44}, "largest_force_ev_per_angstrom": 0.01, "relaxed_positions_of_atoms_that_moved_over_0.15_angstrom": {"Al8": [7.56, 4.57, 9.13], "Al9": [6.52, 1.96, 7.86], "Al17": [7.88, 7.73, 7.65], "Al18": [8.36, 1.13, 4.44], "Al19": [0.43, 2.08, 6.27], "Al25": [0.93, 1.66, 3.9], "Al29": [10.02, 9.94, 11.01], "Al30": [8.92, 10.2, 8.41], "Al31": [0.14, 9.2, 5.94], "Al36": [7.54, 0.64, 10.4], "Al38": [9.7, 2.02, 0.4], "Al54": [9.39, 2.76, 8.78], "N69": [2.16, 2.13, 5.45], "N76": [8.71, 8.33, 6.14], "N77": [0.23, 0.53, 1.41], "N83": [7.88, 3.2, 7.87], "N84": [8.87, 6.36, 0.56], "N96": [7.37, 5.9, 7.82], "N101": [9.67, 0.48, 6.76], "N102": [7.38, 0.35, 7.19], "N106": [8.98, 4.0, 10.34], "N107": [0.5, 3.16, 7.77], "C109": [8.37, 11.06, 6.45]}}, {"charge": "+1", "unpaired_electrons": 1, "carriers": "on or beside the defect", "formation_energy_in_r2scan_ev": 2.27, "correction_included_in_hse06_ev": 0.26, "bonds_of_the_added_C": "N at 1.44, N at 1.48, Al at 1.87 Å", "atoms_with_most_spin": [{"atom": "C109", "spin": 0.63}], "other_minima": [{"uncorrected_energy_over_this_in_hse06_ev": 0.16, "unpaired_electrons": 1}], "unpaired_electrons_tried_in_either_method": [1], "starts": {"HSE06": 2, "r²SCAN": 37}, "largest_force_ev_per_angstrom": 0.039, "relaxed_positions_of_atoms_that_moved_over_0.15_angstrom": {"Al18": [8.33, 1.12, 4.44], "Al30": [8.82, 10.02, 8.27], "Al31": [0.13, 9.25, 5.98], "Al54": [9.44, 2.15, 8.08], "N69": [2.34, 2.12, 5.49], "N81": [8.9, 8.34, 9.02], "N90": [8.56, 9.99, 3.52], "N91": [6.61, 1.66, 4.01], "N101": [9.66, 0.62, 6.82], "N102": [7.29, 0.31, 7.22], "N103": [9.28, 0.96, 9.58], "C109": [8.28, 11.14, 6.39]}}, {"charge": "0", "unpaired_electrons": 0, "carriers": "on or beside the defect", "lowest_of_the_charges_tried_at_fermi_levels": "above 2.00 eV and below 2.31 eV", "formation_energy_in_r2scan_ev": 3.43, "bonds_of_the_added_C": "N at 1.57, N at 1.57, Al at 1.92, Al at 2.05 Å", "other_minima": [{"uncorrected_energy_over_this_in_hse06_ev": 0.1, "unpaired_electrons": 0}, {"uncorrected_energy_over_this_in_hse06_ev": 0.62, "unpaired_electrons": 2}], "unpaired_electrons_tried_in_either_method": [0, 2], "starts": {"HSE06": 3, "r²SCAN": 55}, "largest_force_ev_per_angstrom": 0.039, "relaxed_positions_of_atoms_that_moved_over_0.15_angstrom": {"Al9": [6.39, 2.0, 7.8], "Al18": [8.53, 1.06, 4.73], "Al21": [5.21, 5.83, 10.42], "Al27": [5.57, 9.59, 6.69], "Al29": [10.22, 10.09, 11.06], "Al36": [7.94, 0.42, 10.28], "Al42": [3.91, 0.79, 9.61], "Al45": [5.49, 8.7, 9.35], "N72": [4.43, 5.99, 8.68], "N80": [5.67, 1.36, 9.45], "N92": [2.66, 1.26, 8.34], "N98": [8.53, 9.37, 0.68], "N101": [9.53, 0.62, 6.49], "N102": [6.81, 0.23, 7.57], "N103": [9.56, 1.03, 9.62], "C109": [6.46, 10.5, 9.24]}}, {"charge": "−1", "unpaired_electrons": 1, "carriers": "on or beside the defect", "lowest_of_the_charges_tried_at_fermi_levels": "above 2.31 eV and below 2.69 eV", "formation_energy_in_r2scan_ev": 5.04, "correction_included_in_hse06_ev": 0.09, "bonds_of_the_added_C": "N at 1.47, Al at 1.89, Al at 1.93, Al at 2.06 Å", "atoms_with_most_spin": [{"atom": "C109", "spin": 0.59}, {"atom": "N81", "spin": 0.14, "from_the_added_atom_angstrom": 1.5, "bonds": "C at 1.47, Al at 1.88, Al at 1.91, Al at 1.94 Å"}], "other_minima": [{"uncorrected_energy_over_this_in_hse06_ev": 1.44, "unpaired_electrons": 1, "carriers": "some trapped elsewhere in the film"}], "unpaired_electrons_tried_in_either_method": [1, 3], "starts": {"HSE06": 2, "r²SCAN": 33}, "largest_force_ev_per_angstrom": 0.011, "relaxed_positions_of_atoms_that_moved_over_0.15_angstrom": {"Al5": [7.94, 7.89, 10.8], "Al18": [8.27, 1.1, 4.83], "Al22": [6.29, 2.5, 10.83], "Al30": [8.37, 10.0, 7.17], "Al36": [7.72, 0.2, 9.97], "N81": [8.89, 8.01, 9.14], "N98": [8.41, 9.41, 0.67], "N102": [6.98, 0.56, 6.51], "C109": [8.12, 9.23, 8.88]}}, {"charge": "−2", "unpaired_electrons": 0, "carriers": "on or beside the defect", "lowest_of_the_charges_tried_at_fermi_levels": "above 2.69 eV", "formation_energy_in_r2scan_ev": 7.21, "correction_included_in_hse06_ev": 0.45, "bonds_of_the_added_C": "N at 1.62, Al at 1.94, Al at 1.99, Al at 2.04, Al at 2.34 Å", "other_minima": [{"uncorrected_energy_over_this_in_hse06_ev": 0.1, "unpaired_electrons": 0}], "unpaired_electrons_tried_in_either_method": [0, 2], "starts": {"HSE06": 2, "r²SCAN": 37}, "largest_force_ev_per_angstrom": 0.047, "relaxed_positions_of_atoms_that_moved_over_0.15_angstrom": {"Al1": [2.84, 5.65, 8.31], "Al14": [2.32, 4.48, 10.79], "Al17": [8.2, 7.43, 8.01], "Al22": [6.3, 2.51, 10.83], "Al24": [0.68, 7.83, 8.95], "Al27": [5.63, 9.77, 6.5], "Al30": [8.31, 9.92, 7.31], "Al35": [9.99, 5.82, 10.39], "Al36": [7.54, 0.06, 9.78], "Al37": [5.73, 6.54, 7.21], "Al45": [5.2, 8.1, 9.31], "Al53": [7.7, 10.38, 1.89], "N59": [5.95, 7.4, 10.86], "N63": [1.08, 5.96, 8.77], "N81": [9.32, 7.3, 9.4], "N84": [8.68, 6.46, 0.93], "N89": [6.07, 8.43, 7.71], "N94": [2.45, 5.58, 6.48], "N102": [7.04, 0.58, 6.49], "C109": [7.22, 8.94, 8.73]}}, {"charge": "−3", "unpaired_electrons": 1, "carriers": "on or beside the defect", "formation_energy_in_r2scan_ev": 9.99, "correction_included_in_hse06_ev": 1.18, "bonds_of_the_added_C": "Al at 1.91, Al at 1.95, Al at 2.00, Al at 2.07, Al at 2.27 Å", "atoms_with_most_spin": [{"atom": "C109", "spin": 0.62}, {"atom": "N89", "spin": 0.12, "from_the_added_atom_angstrom": 2.5, "bonds": "Al at 1.80, Al at 1.81, Al at 1.83, Al at 2.21 Å"}], "unpaired_electrons_tried_in_either_method": [1], "starts": {"HSE06": 1, "r²SCAN": 33}, "largest_force_ev_per_angstrom": 0.048, "relaxed_positions_of_atoms_that_moved_over_0.15_angstrom": {"Al1": [2.8, 5.57, 8.29], "Al14": [2.33, 4.49, 10.79], "Al17": [7.91, 7.55, 7.97], "Al18": [8.21, 1.06, 4.86], "Al21": [5.19, 5.79, 10.41], "Al23": [9.33, 6.7, 2.62], "Al24": [0.61, 7.84, 8.91], "Al27": [5.63, 9.68, 6.46], "Al30": [8.34, 9.97, 7.35], "Al35": [9.98, 5.85, 10.35], "Al36": [7.68, 0.3, 9.98], "Al45": [5.58, 8.49, 9.23], "N63": [1.04, 5.97, 8.75], "N68": [8.12, 6.91, 4.04], "N72": [4.55, 5.95, 8.59], "N73": [3.05, 3.92, 9.14], "N81": [9.21, 7.3, 9.32], "N82": [5.16, 6.06, 5.38], "N84": [8.72, 6.5, 0.95], "N89": [5.85, 8.17, 7.45], "N93": [3.99, 9.4, 9.41], "N94": [2.42, 5.55, 6.45], "N102": [7.03, 0.55, 6.48], "C109": [7.49, 9.24, 8.95]}}]}